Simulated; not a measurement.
{"formula": "RbTbZnTe3", "space_group": "Cmcm", "property": "Bader charges", "method": {"name": "r²SCAN+rVV10, with Bader's analysis of the density", "program": "our DFT code", "known_error": "In our tests on ten compounds of lanthanides with 4f in the core, our DFT code's charge on the lanthanide was 0.03 to 0.08 e higher than VASP's, and no other element's differed by more."}, "notes": ["A Bader charge is not an oxidation state: in a salt it's usually smaller, and in an alloy it also counts how the atoms share the space.", "Our own script averages the atoms' charges, and gives any maximum of the density on a bond between two like atoms of a non-metal or metalloid to those atoms.", "The values leave out spin–orbit coupling.", "The remaining notes are on the crystal's structure and ground state.", "Tb is calculated as trivalent, with its 4f electrons held in the core, so their moment and levels are left out. Its PAW file is pslibrary's, regenerated with an added f projector that was set by agreement with VASP.", "The gap in r²SCAN+rVV10 is typically 20 to 30% too narrow, by our tests.", "With spin–orbit coupling a gap in r²SCAN+rVV10 is usually too narrow, so it needn't be nearer the real one than the gap without.", "The ground state's values with spin–orbit coupling are our DFT code's without it, plus the changes that VASP finds in r²SCAN, since our DFT code can't add it with our PAW files that hold 4f electrons in the core."], "caution": "The crystal's structure or ground state is in some doubt; see the notes after the results.", "structure": {"cell": {"a": 4.382, "b": 15.953, "c": 11.621}, "sites": [["Rb", "4c", 0, 0.2527, 0.25], ["Tb", "4a", 0, 0, 0], ["Zn", "4c", 0, 0.5388, 0.25], ["Te", "4c", 0, 0.9356, 0.25], ["Te", "8f", 0, 0.3711, 0.56]], "relaxed_in": "r²SCAN+rVV10", "starting_structure": "a calculated one from the Open Quantum Materials Database"}, "values": {"mean_charges_e": {"Rb": 0.8, "Tb": 1.78, "Zn": 0.52, "Te": -1.03}, "mean_basin_volumes_Å3": {"Rb": 29.0, "Tb": 18.0, "Zn": 16.4, "Te": 46.6}}, "ground_state": {"method": "r²SCAN+rVV10", "program": "our DFT code", "energy_above_hull_meV_per_atom": 0, "magnetic_order_without_4f_moments": "none"}, "notes_on_the_results": {"notes": ["The remaining notes are on the crystal's structure and ground state.", "The ground state's band edges weren't searched for again with spin–orbit coupling, so its gap with that may be too wide."]}, "run_times": {"this_property": ["Our DFT code, r²SCAN+rVV10 single point with Bader charges (12 atoms, 120 k-points): 39 s on 4 vCPUs (AMD EPYC)."]}}